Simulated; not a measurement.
{"material": "amorphous InTaO₄ on GaN", "family": "amorphous insulators on GaN and silicon carbide", "design": {"channel": "GaN", "host": "In", "guest": "Ta", "share": 0.5, "nitrogen": 0}, "what": "band alignment of amorphous InTaO₄ on GaN(0001)", "method": "The line-up is the mean of 10 stacks in r²SCAN, and the insulator's edges are the median of 6 vibrating cells in dielectric-dependent PBE0. All were quenched with the learned potential PET-MAD. The channel's edges are HSE06's, with spin–orbit coupling. The code is our DFT code, but for the channel's lattice and spin–orbit shift and the permittivity, which are VASP's. The interfaces are abrupt, with no interlayer. A stack has a gap if r²SCAN gives it over 0.3 eV at its one k-point. The others are averaged in, and the barriers are unsound if they are the majority. The optical permittivity is from r²SCAN in VASP.", "check_against_measurements": {"summary": "Barriers for holes were compared with 18 photoemission values from three groups, mostly of simple oxides on GaN. A change of insulator within one group's values was 0.63 eV off, against 1.03 eV for predicting no change, but among the metal oxides alone it was hardly better than predicting no change. Barriers for electrons failed the same check (1.6 eV off, no better than no change), and oxynitrides, the interface's own dipole and the other properties are unchecked.", "properties": {"barrier for holes": {"bar": "missed, with an error in a change of 0.63 eV, where 0.5 was allowed and predicting no change gives 1.03", "least_change_taken_as_resolved": "0.65 eV"}}, "failed": {"barrier for electrons": "an error in a change of 1.63 eV, against a bar of 0.50 and 1.60 for predicting no change"}}, "known_limit": "Against 12 measured cases on GaN and SiC, ten of this method's conduction edges were within about 0.8 eV, as often high as low. MgO's was about 3 eV too low, and that of an oxide of Al and Ti 1.5 eV too high. So a change in the barrier for electrons between insulators was no better than predicting none.", "caveats": ["By our own rule, a cell is partly crystallised if its cations' strongest Bragg peak is over half a perfect crystal's. Glassy ones have 0.15 to 0.4 of it, and some lie between.", "The hybrid's gaps of these glasses can miss those of real films by about 2 eV either way. Silica's is 9.9 eV against a measured 8.9 (Afanas'ev and Stesmans, 2000), and MgO's barriers on GaN are 2.3 eV for holes and 0.1 for electrons, against a measured 1.2 and 2.8 (Supardan and colleagues, 2019)."], "against_photoemission": "This very pair wasn't compared. In the check's Ta₂O₅ on GaN, the insulator's conduction edge over the channel's valence edge is 0.78 eV above one group's measured value, and the barrier for holes is 0.44 eV above one group's measured value. This design may miss by another amount.", "percent_of_stacks_with_a_gap": 100.0, "channel_gap_ev": 3.154, "values": {"electron_barrier_ev": 0.402, "hole_barrier_ev": 1.157, "insulator_gap_ev": 4.713, "density_g_cm3": 7.281, "optical_permittivity": 4.135}, "standard_errors_of_sampling": {"electron_barrier_ev": 0.104, "hole_barrier_ev": 0.076, "insulator_gap_ev": 0.073, "density_g_cm3": 0.125, "optical_permittivity": 0.057}, "partly_crystallised_but_counted_with_the_rest": {"stacks": "0 of 10", "cells_of_the_glass": "0 of 6"}, "definitions": "The barrier for holes is the channel's valence edge less the insulator's, and that for electrons is the insulator's conduction edge less the channel's. By our own rule, the glass's valence edge passes over one filled level for every 20 anions, which in oxides usually puts it 0.2 to 0.7 eV under the highest, and with nitrogen can put it further. Its conduction edge passes over up to as many empty levels that are spread over fewer than ten atoms.", "run_times": ["r²SCAN and HSE06 on the channel's crystal in our DFT code (4 atoms): 11 s on 16 vCPUs (Intel Xeon).", "melt, quench and vibrations of the glass with PET-MAD, 6 runs (108 atoms): 1,815 to 2,124 s each on 4 vCPUs (AMD EPYC).", "r²SCAN relaxation of the glass in our DFT code, 6 runs (108 atoms): 241 to 476 s each on 16 vCPUs (AMD EPYC).", "levels of the glass in our DFT code, once with HSE06 and twice with dielectric-dependent PBE0, 6 runs (108 atoms): 308 to 527 s each on 16 vCPUs (AMD EPYC, Intel Xeon).", "melt and quench of the insulator on the channel with PET-MAD, 10 runs (285 atoms): 1,039 to 3,995 s each on 16 vCPUs (AMD EPYC).", "r²SCAN relaxation of the stack in our DFT code, 10 runs (375 atoms): 354 to 911 s each on 16 vCPUs (AMD EPYC, Intel Xeon)."]}